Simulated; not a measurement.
{"formula": "MgZnTeSe", "space_group": "R3m", "property": "point defect", "of": {"defect": "Se on Te's site"}, "method": {"name": "DD-RSH-CAM supercell at one k-point, with the atoms held where r²SCAN+rVV10 left them after a search in PBEsol, and corrected for its size", "program": "VASP 6.6.1, with our DFT code for the band gap and the permittivities, and pydefect 0.10.1 for the correction"}, "notes": ["Charges from +2 to −2 were calculated, in a supercell of 48 atoms whose images lie 11.3 Å apart. There, at one mean-value k-point, away from Γ, VASP relaxed 15 defect structures with PBEsol, and then, with r²SCAN+rVV10, the best at each charge that the defect held. A relaxation stops, often at its first step in the second functional, once it is predicted to gain under 4 meV more in the first or 8 meV in the second, and that gain is counted. One that runs out of steps may have up to 50 meV left. The size correction (after Kumagai and Oba) uses a static permittivity of 8.4.", "An electron that might trap itself beside it wasn't sought. Only the nearest neighbours are listed, so longer bonds may be left out.", "The remaining notes are on the crystal's structure and ground state.", "The gap in r²SCAN+rVV10 is typically 20 to 30% too narrow, by our tests.", "With spin–orbit coupling a gap in r²SCAN+rVV10 is usually too narrow, so it needn't be nearer the real one than the gap without."], "values": {"host_band_gap_eV": 3.12, "stable_charges": [0], "transition_levels": []}, "structure": {"cell": {"a": 4.263, "c": 20.817}, "sites": [["Mg", "3a", 0, 0, 0], ["Zn", "3a", 0, 0, 0.4881], ["Te", "3a", 0, 0, 0.8654], ["Se", "3a", 0, 0, 0.37]], "relaxed_in": "r²SCAN+rVV10", "starting_structure": "a calculated one, made by putting other elements into a structure from the Materials Project or the Crystallography Open Database and relaxing it with the learned potential PET-OMat"}, "ground_state": {"method": "r²SCAN+rVV10", "program": "our DFT code", "energy_above_hull_meV_per_atom": 38, "magnetic_order": "none"}, "notes_on_the_results": {"notes": ["VASP then ran DD-RSH-CAM on one of the defect's structures and on the perfect cell, with the atoms held. Those are the states that were stable in r²SCAN or might become so, and the hybrid hasn't tested any other charge. The valence-band top is the perfect cell's highest level, moved by r²SCAN's step from its k-point to the true top, and the gap of 3.1 eV is DD-RSH-CAM's by our DFT code. These values leave out spin–orbit coupling, which narrows the ground state's gap by 0.25 eV. DD-RSH-CAM's share of exact exchange falls from 100% at short range to 17% at long range, which is the inverse of the crystal's electronic permittivity, and is half way between at 0.4 Å.", "The defect is neutral at every Fermi level, with no level found in the gap. No positive state was found to be stable in the gap. No negative state was found to be stable in the gap.", "Counting from the valence-band top, the study from r²SCAN+rVV10's energies, in HSE06's gap of 2.5 eV, has no level in the gap.", "At a charge of 0, it has 3 Zn at 2.49 Å and 1 Mg at 2.63 Å, where Te had 3 Zn at 2.63 Å and 1 Mg at 2.80 Å."], "on_the_method": {"known_error": "This sort of defect wasn't checked systematically, but donors' levels deeper than 0.1 eV were 0.4 eV from measured ones on average, and anion vacancies' 0.2 eV."}}, "run_times": {"this_property": ["Our DFT code, r²SCAN DFPT permittivity and Born charges with their ground state (4 atoms, 196 k-points, further k-points of its own for the field's response): 57 s on 4 vCPUs (Intel Xeon Platinum 8488C).", "Our DFT code, RPA@r²SCAN dielectric matrix at one q-point with its ground state (4 atoms, 4 k-points, 980 empty bands, 150 eV screening cutoff): 8 s on 16 vCPUs (AMD EPYC).", "Our DFT code, DD-RSH-CAM single point (4 atoms, 108 k-points): 17 s on 16 vCPUs (Intel Xeon 6975P-C).", "Our DFT code, r²SCAN single point, 2 runs (4 atoms): 8 s (108 k-points) and 24 s (392 k-points) on 4 vCPUs.", "Our DFT code, r²SCAN single point with band energies, 2 runs (4 atoms, 108 k-points): 4 s (bands at 3 k-points) and 12 s (bands at 68 k-points) on 4 vCPUs (Intel Xeon).", "Our DFT code, HSE06 single point (4 atoms, 108 k-points): 14 s on 16 vCPUs (AMD EPYC).", "Our DFT code, r²SCAN single point with band energies (4 atoms, 196 k-points, bands at 4 k-points): 7 s on 4 vCPUs (AMD EPYC).", "Our DFT code, r²SCAN DFPT Γ-point phonons, permittivity and Born charges with their ground state (4 atoms, 196 k-points, further k-points of its own for the field's response): 57 s on 4 vCPUs (AMD EPYC).", "pydefect, finite-size charge corrections, 12 runs: 2 to 3 s each on 4 vCPUs (AMD EPYC), summing to 30 s.", "Its runs, timed or not, include those on the perfect crystal, and the semilocal search for the defect's structures."]}}